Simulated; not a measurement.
{"formula": "Ca3Pd4In2", "space_group": "C2/m", "property": "relaxed structure and formation energy", "method": {"name": "r²SCAN", "program": "dft", "known_error": "On alloys and other crystals with few anions or none in our tests, it missed measured formation enthalpies by 0.05 eV per atom and volumes by 1.5% on average. Its competing phases and elements may have used any of our builds. Put on one zero, their energies agreed within 0.13 meV per atom in nine of ten, but about one magnetic run in fifty ended in another state."}, "notes": ["A learned potential took the relaxation's first steps, and DFT finished it. No distortion of lower symmetry was looked for, except any that an order of spins or orbitals brings, so the crystal may be unstable against one.", "The hull is built from a list of measured and predicted phases of these elements, in the same method. Most of those were relaxed by a learned potential and then loosely by DFT, which in a few left the potential's cell as it was.", "In our tests the cohesive energies of 22 transition metals missed by 0.4 eV per atom on average, and a compound carries its elements' errors in proportion.", "The states at the Fermi level are averaged over about 0.1 eV.", "A label such as Ca1 counts that element's sites, in the structure's order.", "The formation energy is relative to fcc Ca, fcc Pd (ferromagnetic in r²SCAN, unlike the real metal; the moments lower that metal by about 10 meV per Pd atom) and tetragonal In.", "Our list of phases has no other structure of this formula, so none was compared."], "structure": {"cell": {"a": 10.257, "b": 4.514, "c": 8.856, "beta": 96.44}, "sites": [["Ca", "2a", 0, 0, 0], ["Ca", "4i", 0.3734, 0, 0.6113], ["Pd", "4i", 0.0847, 0, 0.6326], ["Pd", "4i", 0.2742, 0, 0.9123], ["In", "4i", 0.3201, 0, 0.2227]], "relaxed_in": "r²SCAN", "before_relaxation": {"source": "a calculated one from the Alexandria database", "space_group": "C2/m", "cell": {"a": 10.215, "b": 4.581, "c": 8.909, "beta": 96.17}, "sites": [["Ca", "2a", 0, 0, 0], ["Ca", "4i", 0.3732, 0, 0.6098], ["Pd", "4i", 0.0838, 0, 0.634], ["Pd", "4i", 0.2761, 0, 0.9125], ["In", "4i", 0.3197, 0, 0.2238]]}}, "values": {"formation_energy_eV_per_atom": -0.721, "energy_above_hull_meV_per_atom": 38, "cohesive_energy_eV_per_atom": 3.77, "band_gap_eV": 0.0, "states_at_fermi_level_per_eV_per_atom": 0.48, "unenhanced_sommerfeld_coefficient_mJ_per_K2_per_mol_of_atoms": 1.13, "density_g_per_cm3": 6.32, "volume_Å3_per_atom": 22.64, "magnetic_order": "none", "dimensions_of_bonding": 3, "is_polar": false, "nearest_neighbours_Å": {"Pd–In": 2.68, "Ca–Pd": 2.96}, "neighbours": {"Ca1": "8 Pd (2 at 3.00, 4 at 3.26 and 2 at 3.46 Å) and 6 In (4 at 3.63 and 2 at 3.64 Å)", "Ca2": "6 Pd at 2.96 to 3.19 Å, 4 In (1 at 3.32, 1 at 3.42 and 2 at 3.44 Å) and 1 Ca at 3.43 Å", "Pd1": "2 In at 2.72 Å, 2 Pd at 2.76 and 2.97 Å and 6 Ca at 2.99 to 3.46 Å", "Pd2": "3 In (2 at 2.68 and 1 at 2.74 Å), 3 Pd (2 at 2.81 and 1 at 2.97 Å) and 4 Ca (1 at 2.96, 1 at 3.00 and 2 at 3.26 Å)", "In": "5 Pd (2 at 2.68, 2 at 2.72 and 1 at 2.74 Å) and 7 Ca at 3.32 to 3.64 Å [distorted icosahedron]"}, "lowest_mixture_of_other_formulas": [{"formula": "Ca2Pd3In", "space_group": "R-3m", "share_of_atoms": 0.667, "formation_energy_eV_per_atom": -0.752, "structure_is_from": "Alexandria"}, {"formula": "CaPdIn", "space_group": "Pnma", "share_of_atoms": 0.333, "formation_energy_eV_per_atom": -0.771, "structure_is_from": "the Materials Project"}], "energy_above_that_mixture_meV_per_atom": 38}, "notes_on_the_results": {"notes": ["The relaxed crystal is itself among the listed phases, one from Alexandria.", "No lower state came from starting with parallel spins."]}, "run_times": {"relaxation_and_ground_state": ["The learned potential PET-MAD, first guess at the structure, which DFT may not use (9 atoms): 12 s on 4 vCPUs (Intel Xeon).", "r²SCAN single point, 2 runs (9 atoms): 13 s (50 k-points, spin-polarised) and 13 s (160 k-points, light settings) on 4 vCPUs (AMD EPYC).", "r²SCAN single point, 3 runs (9 atoms): from 8 s (160 k-points, spin-polarised, light settings) to 11 s (450 k-points) on 16 vCPUs (AMD EPYC), summing to 28 s.", "r²SCAN relaxation, 2 runs (9 atoms): 14 s (200 k-points, 5 steps) and 21 s (450 k-points, 4 steps) on 16 vCPUs (AMD EPYC).", "r²SCAN single point with band energies (9 atoms, 243 k-points, bands at 324 k-points): 12 s on 16 vCPUs (AMD EPYC).", "Together these used 23 vCPU-minutes."]}}